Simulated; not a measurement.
{"formula": "KP2HS6", "space_group": "C2/c", "property": "relaxed structure and formation energy", "method": {"name": "r²SCAN+rVV10", "program": "dft"}, "notes": ["The hull is built from a list of measured and predicted phases of these elements, in the same method. Most of those were relaxed by a learned potential and then loosely by DFT, which in a few left the potential's cell as it was.", "A label such as S1 counts that element's sites, in the structure's order.", "The formation energy is relative to bcc K, black P (measured enthalpies usually start from red P or else from white P, which lies higher), H₂ molecules and orthorhombic S₈.", "Our list of phases has no other structure of this formula, so none was compared.", "The gap in r²SCAN+rVV10 is typically 20 to 30% too narrow, by our tests."], "structure": {"cell": {"a": 12.931, "b": 14.814, "c": 5.592, "beta": 112.31}, "sites": [["K", "4e", 0, 0.1233, 0.25], ["P", "8f", 0.2065, 0.431, 0.9606], ["H", "4e", 0, 0.6646, 0.25], ["S", "8f", 0.1224, 0.3197, 0.9863], ["S", "8f", 0.1312, 0.0793, 0.8618], ["S", "8f", 0.1422, 0.4462, 0.5524]], "relaxed_in": "r²SCAN+rVV10", "before_relaxation": {"source": "a calculated one from the Alexandria database", "space_group": "C2/c", "cell": {"a": 13.569, "b": 16.055, "c": 5.711, "beta": 114.44}, "sites": [["K", "4e", 0, 0.1071, 0.25], ["P", "8f", 0.2111, 0.4349, 0.933], ["H", "4e", 0, 0.6484, 0.25], ["S", "8f", 0.128, 0.3323, 0.9458], ["S", "8f", 0.1307, 0.0784, 0.8808], ["S", "8f", 0.149, 0.452, 0.5255]]}}, "values": {"formation_energy_eV_per_atom": -0.449, "energy_above_hull_meV_per_atom": 52, "cohesive_energy_eV_per_atom": 3.33, "band_gap_eV": 2.54, "gap_is_direct": false, "least_direct_gap_eV": 2.64, "density_g_per_cm3": 1.97, "volume_Å3_per_atom": 24.78, "magnetic_order": "none", "dimensions_of_bonding": 3, "is_polar": false, "nearest_neighbours_Å": {"H–S": 1.65, "P–S": 1.96, "K–S": 3.26}, "neighbours": {"K": "8 S (6 at 3.26 to 3.39 and 2 at 3.86 Å) [2 more S at 4.45 Å]", "P": "4 S at 1.96 to 2.14 Å", "H": "2 S at 1.65 Å (164° apart)", "S1": "1 H at 1.65 Å, 1 P at 2.01 Å and 1 K at 3.86 Å", "S2": "1 P at 1.96 Å and 3 K (1 at 3.26, 1 at 3.29 and 1 at 3.39 Å)", "S3": "2 P at 2.12 and 2.14 Å (109° apart)"}, "lowest_mixture_of_other_formulas": [{"formula": "K2P2S6", "space_group": "Immm", "share_of_atoms": 0.5, "formation_energy_eV_per_atom": -0.796, "structure_is_from": "the Materials Project"}, {"formula": "PH3S4", "space_group": "P2_1/c", "share_of_atoms": 0.267, "formation_energy_eV_per_atom": -0.203, "structure_is_by_analogy": true}, {"formula": "P4S10", "space_group": "P-1", "share_of_atoms": 0.233, "formation_energy_eV_per_atom": -0.209, "structure_is_from": "the Materials Project"}], "energy_above_that_mixture_meV_per_atom": 52}, "notes_on_the_results": {"notes": ["DFT reaches this structure both by itself and after a learned potential has taken the relaxation's first steps. No distortion of lower symmetry was looked for, except any that an order of spins or orbitals brings, so the crystal may be unstable against one.", "Through its 4 S, P shares corners with 2 P (P–S–P 109°). That count leaves out K.", "The crystal's strongest bonds, judged by their lengths, formed layers before its relaxation, and now form a three-dimensional network. A bond that joins them, K–S, has shortened from 4.65 to 3.86 Å.", "No moments survive from a start with parallel spins.", "The band gap is indirect, from Γ to a point near k = (0.12, 0, −0.39). The least direct gap lies at a point near k = (0.22, 0, −0.39). Here k is in the reciprocal axes of the conventional cell."], "on_the_method": {"known_error": "On compounds with a large volume per atom in our tests, it missed measured formation enthalpies by 0.06 eV per atom and volumes by 1.7% on average. Its competing phases and elements may have used any of our builds. Put on one zero, their energies agreed within 0.13 meV per atom in nine of ten, but about one magnetic run in fifty ended in another state."}}, "run_times": {"relaxation_and_ground_state": ["r²SCAN+rVV10 single point, 2 runs (20 atoms, 24 k-points, spin-polarised): 11 to 18 s each on 16 vCPUs (Intel Xeon).", "r²SCAN+rVV10 relaxation, 4 runs (20 atoms): from 9 s (90 k-points, 2 steps) to 16 s (24 k-points, 11 steps) on 16 vCPUs (Intel Xeon), summing to 45 s.", "r²SCAN+rVV10 single point with band energies, 3 runs (20 atoms, 24 k-points): from 7 s (bands at 57 k-points) to 11 s (bands at 21 k-points) on 16 vCPUs, summing to 25 s.", "Together these used 26 vCPU-minutes."]}}